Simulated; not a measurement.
{"formula": "Zr3GeC2", "space_group": "P6_3/mmc", "property": "Bader charges", "method": {"name": "r²SCAN, with Bader's analysis of the density", "program": "our DFT code", "known_error": "In our tests on over 100 crystals, our DFT code's and VASP's mean charges of an element differed by 0.01 e in the median, and by about 0.3 e at most, in perchlorates, where our DFT code's match a calculation with all the electrons."}, "notes": ["Sites are numbered by element in the order of the structure's list, and are given only where an element's atoms differ by 0.05 e or more.", "A Bader charge is not an oxidation state: in a salt it's usually smaller, and in an alloy it also counts how the atoms share the space.", "Our own script averages the atoms' charges, and gives any maximum of the density on a bond between two like atoms of a non-metal or metalloid to those atoms.", "Electrons between the atoms, as in an electride, count as an atom's unless the density has a maximum there."], "structure": {"cell": {"a": 3.356, "c": 18.98}, "sites": [["Zr", "2a", 0, 0, 0], ["Zr", "4f", "1/3", "2/3", 0.1368], ["Ge", "2b", 0, 0, 0.25], ["C", "4f", "1/3", "2/3", 0.5739]], "relaxed_in": "r²SCAN", "starting_structure": "a calculated one from the Alexandria database"}, "values": {"mean_charges_e": {"Zr": 1.8, "Ge": -1.17, "C": -2.11}, "charges_of_unlike_sites_e": {"Zr1": 1.92, "Zr2": 1.73}, "mean_basin_volumes_Å3": {"Zr": 12.8, "Ge": 24.7, "C": 14.8}}, "ground_state": {"method": "r²SCAN", "program": "our DFT code", "energy_above_hull_meV_per_atom": 0, "magnetic_order": "none"}, "run_times": {"this_property": ["Our DFT code, r²SCAN single point with Bader charges (12 atoms, 675 k-points): 20 s on 4 vCPUs (AMD EPYC)."]}}